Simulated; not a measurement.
{"formula": "Na2Cu3Ge4O12", "space_group": "P-1", "property": "effective masses", "method": {"name": "r²SCAN without spin–orbit coupling or phonons, as the bare bands' conductivity masses, averaged over each edge's carriers at 300 K", "program": "The DFT code and BoltzTraP2 26.3.1", "known_error": "We have no test on magnets or on bands as narrow as its electrons' and holes', whose masses depend strongly on the functional, and whose real carriers often hop as small polarons."}, "notes": ["A carrier's mass is the harmonic mean over directions.", "The distance to the next band is the least at one k-point, among the states within 0.1 eV of the edge.", "A density-of-states mass is that of one band with both spins which would hold as many carriers.", "The moments are held in their order, which a real crystal may have lost at 300 K. Another order, even of nearly the same energy, can halve or double a heavy mass.", "Values are capped at 50 mₑ. A heavier mass is only rough, and the interpolation's noise can make it far too light.", "Coordinates of k are in the reciprocal axes of the conventional cell.", "The remaining notes are on the crystal's structure and ground state.", "r²SCAN can choose the wrong magnetic order, or give one to a crystal that really has none."], "caution": "Some of these results are doubtful; see the notes after them.", "structure": {"cell": {"a": 5.49, "b": 6.261, "c": 7.665, "alpha": 87.75, "beta": 77.62, "gamma": 87.68}, "sites": [["Na", "2i", 0.0892, 0.2467, 0.5949], ["Cu", "1a", 0, 0, 0], ["Cu", "2i", 0.4934, 0.8386, 0.1785], ["Ge", "2i", 0.2447, 0.3964, 0.1823], ["Ge", "2i", 0.3072, 0.7804, 0.6275], ["O", "2i", 0.0632, 0.5964, 0.6802], ["O", "2i", 0.2344, 0.9927, 0.7749], ["O", "2i", 0.2678, 0.171, 0.0517], ["O", "2i", 0.2789, 0.6528, 0.0922], ["O", "2i", 0.298, 0.8826, 0.4159], ["O", "2i", 0.4163, 0.3619, 0.3559]], "relaxed_in": "r²SCAN", "starting_structure": "a measured one from the Crystallography Open Database"}, "values": {"electron_mass_mₑ": 3.3, "electron_masses_by_direction_mₑ": {"at 17° from [10−1]": 1.7, "at 9° from [111]": 3.5, "at 17° from [1−10]": 22}, "electron_density_of_states_mass_mₑ": 2.8, "effective_density_of_conduction_states_at_300_K_per_cm3": 1.2e+20, "conduction_bottom_at": "zone-boundary point k = (0.5, 0.5, 0.5)", "distance_to_the_next_conduction_band_of_its_spin_eV": 0.35, "distance_to_the_conduction_bottom_of_the_other_spin_eV": 0.09, "hole_mass_mₑ": 4.4, "hole_masses_by_direction_mₑ": {"at 8° from [10−1]": 2.0, "at 9° from [110]": 5.2, "at 18° from [1−11]": "over 50"}, "hole_density_of_states_mass_mₑ": 4.9, "effective_density_of_valence_states_at_300_K_per_cm3": 2.8e+20, "valence_top_at": "zone-boundary point k = (0.5, 0.5, 0.5)", "distance_to_the_next_valence_band_of_its_spin_eV": 0.23, "distance_to_the_valence_top_of_the_other_spin_eV": 0.29}, "ground_state": {"method": "r²SCAN", "program": "dft", "energy_above_hull_meV_per_atom": 32, "magnetic_order": "ferrimagnetic", "kind_of_order_is_decided_in_this_method": false}, "notes_on_the_results": {"notes": ["Holes, whose edge lies at the zone-boundary point k = (0.5, 0.5, 0.5): 2.04 mₑ at 8° from [10−1], 5.23 at 9° from [110] and 170 at 18° from [1−11], with a harmonic mean of 4.36. Their density-of-states mass, that of one band with both spins which would hold as many carriers as all their valleys do, is 4.95 mₑ. At the edge's own wavevector, the next band of its spin lies 0.53 eV lower. Among the states within 0.1 eV of the edge, that vertical distance falls to about 0.23 eV. The other spin's edge lies about 0.29 eV lower.", "The gap of these bands, 1.50 eV, is well under HSE06's, 3.90, but HSE06 can overstate the gaps of such compounds, so either may be the nearer.", "The remaining notes are on the crystal's structure and ground state.", "The magnetic order is undecided, since the lowest states are too close to rank with confidence.", "The gap depends on the order: in r²SCAN and on the same k-points, another state, with opposed spins and no net moment, has a gap that is 0.14 eV wider.", "Without a U, the gap in r²SCAN of a compound with moments on an open d shell can be several times too narrow."]}, "run_times": {"this_property": ["r²SCAN single point with band energies, 5 runs (21 atoms, 160 k-points, spin-polarised): from 44 s (bands at 122 k-points) to 72 s (bands at 320 k-points) on 16 vCPUs (AMD EPYC), summing to 5.0 min.", "BoltzTraP2, band interpolation and Boltzmann transport (21 atoms, 6 bands, 651 irreducible k-points): 9 s on 4 vCPUs (Intel Xeon).", "Together these used 81 vCPU-minutes."]}}